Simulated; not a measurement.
{"formula": "CaBi4O9", "space_group": "P2/c", "property": "band gap under pressure", "method": {"name": "r²SCAN, from cells of slightly less and more volume with the shape and atoms relaxed, at 0 K", "program": "dft", "known_error": "In our tests of r²SCAN on nine mostly stiff crystals without moments, the gap's dE/d ln V was on average 1.0 eV from the measured one and its dE/dP 7 meV per GPa, though a soft crystal's error per GPa can be many times that."}, "notes": ["The slopes leave out spin–orbit coupling, which can change them.", "The remaining notes are on the crystal's structure and ground state.", "The gap in r²SCAN is typically 20 to 30% too narrow, by our tests."], "caution": "Some of these results are doubtful; see the notes after them.", "structure": {"cell": {"a": 8.248, "b": 5.712, "c": 11.406, "beta": 129.98}, "sites": [["Ca", "2e", 0, 0.2399, 0.25], ["Bi", "4g", 0.202, 0.2992, 0.0497], ["Bi", "4g", 0.3882, 0.2491, 0.8541], ["O", "2f", 0.5, 0.4274, 0.25], ["O", "4g", 0.1062, 0.4219, 0.6372], ["O", "4g", 0.1792, 0.0747, 0.1744], ["O", "4g", 0.2694, 0.047, 0.9523], ["O", "4g", 0.2896, 0.4846, 0.4449]], "relaxed_in": "r²SCAN", "starting_structure": "a calculated one from the Materials Project"}, "values": {"gap_slope_with_pressure_meV_per_GPa": null, "gap_slope_with_log_volume_eV": null, "least_direct_gap_slope_with_log_volume_eV": -0.52, "hydrostatic_bulk_modulus_GPa": 77.9}, "ground_state": {"method": "r²SCAN", "program": "dft", "energy_above_hull_meV_per_atom": 26, "band_gap_eV": 1.44, "band_gap_with_spin_orbit_eV": 1.39, "magnetic_order": "none"}, "notes_on_the_results": {"notes": ["With 2% less and more volume (steps of 0.02 in ln V), and the shape and atoms relaxed, the pressure changes by +1.62 and −1.50 GPa, which is a bulk modulus of 77.9 GPa. Each 1% of volume changes a by 0.44%, b by 0.44% and c by 0.22%, and the angles too.", "The r²SCAN gap changes by −18 meV when squeezed and by +27 meV when stretched. Those make no single slope. The squeezed side alone gives a dE/d ln V of 0.90 eV and the stretched side 1.35, and neither counts as a result.", "The least direct gap changes by +11 meV when squeezed and by −10 meV when stretched, so its dE/d ln V is −0.52 eV and its dE/dP is 6.7 meV per GPa.", "A slope of under 1 eV in the volume is within the method's error, so even its sign is unsure."]}, "run_times": {"this_property": ["r²SCAN relaxation in a fixed cell, 9 runs (28 atoms, 100 k-points): from 19 s (1 step) to 71 s (7 steps) on 16 vCPUs (AMD EPYC), summing to 7.0 min.", "r²SCAN single point with band energies, 3 runs (28 atoms, 24 k-points): from 13 s to 27 s (both of those: bands at 36 k-points) on 16 vCPUs, summing to 54 s.", "Together these used 2.1 vCPU-hours."]}}